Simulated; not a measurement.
{"material": "amorphous SiO₂/largely crystalline HfO₂ with an oxide layer of 50% Ca and 50% Mg", "family": "dipole layers between amorphous silica and largely crystalline hafnia", "design": {"dopant": "Mg", "codopant": "Ca", "share": 50}, "added_cations_1e14_per_cm2": {"Ca": 3.63, "Mg": 3.63}, "method": "Learned potentials made this structure. NEP89 quenched the two films, and PET-MAD relaxed them, and then, with every mass set to 25 u, melted the middle of the stack at 5000 K, held it at 3200 K for 4.5 ps, cooled it to 1400 K in 9 ps and then to 100 K, and relaxed it. r²SCAN at 500 eV (PAW, Γ point, dipole correction) then relaxed it for up to 12 steps, towards 0.12 eV/Å. Atoms tagged 0 stayed where the potentials put them, and those tagged 2 moved as one body. The undoped stacks' and crystalline oxides' values were calculated beforehand in the DFT code, with the same PAW files. A threshold shift is the vacuum step of a blank, which is the same stack with a layer of HfO₂, less this stack's.", "check_against_measurements": "This method missed its check: for six elements, differences between mean shifts were 0.32 V off, where 0.25 was allowed and predicting no change gives 0.44. That supports a large change's direction, and not its size. The other quantities are unchecked. No measured shift was compared for Ca.", "limits": "There is no silicon channel, gate metal or fixed charge, and the layer was put at the interface by hand. The potentials have no explicit long-range electrostatics. PET-MAD's energies favour large dipoles more than r²SCAN's do, so it probably exaggerates differences between layers. The slab's free faces can set its gap. The melt's height is fixed by an assumed volume for each oxide, which the added thickness mostly repeats.", "note": "This is one small glass. Its step scatters from glass to glass by 0.6 to 1.2 V, depending on the layer, so only the mean of many is a prediction. A state's shares are as the DFT code divides it among the atoms, and another division would give other shares.", "zero_of_the_shifts": "The blank only adds HfO₂ to HfO₂, which should shift nothing, yet its vacuum step lies 0.26 ± 0.05 V from that of the stack with no layer, for an unknown cause. So the zero of these shifts is unsure by about that much, and those from the blank were mostly more negative than the measured ones.", "threshold_shift_of_all_cells_V": {"mean": -0.598, "standard_error": 0.076, "cells": 128, "mean_from_the_stack_with_no_layer": -0.333}, "r2SCAN": {"vacuum_step_hafnia_less_silica_eV": -1.158, "slab_gap_eV": 4.085, "highest_filled_state_shares": {"O": 0.94, "Si": 0.03, "Hf": 0.02, "Ca": 0.01, "Mg": 0.01}, "lowest_empty_state_shares": {"O": 0.4, "Si": 0.0, "Hf": 0.6, "Ca": 0.0, "Mg": 0.0}, "threshold_shift_V": -0.137, "largest_force_left_eV_per_angstrom": 0.102, "dopants": {"Ca": {"effective_coordination_number": 4.58, "oxygen_bond_angstrom": 2.342, "share_of_its_oxygens_on_Si": 0.39, "share_of_its_oxygens_on_Hf": 0.72}, "Mg": {"effective_coordination_number": 4.24, "oxygen_bond_angstrom": 2.021, "share_of_its_oxygens_on_Si": 0.29, "share_of_its_oxygens_on_Hf": 0.71}}, "Si_O_Si_bridges": 41, "oxygens_on_one_Si": 14, "O_O_bonds": 0}, "structure_from_the_learned_potentials": {"cell_angstrom": [10.5, 10.5, 28.0], "elements": "O O Si O O O O Si O O O Si O O O Si O Si Si O O O O O O O Si O Si Si O O O Si O O Si O Si O Si O O O O Si O O Si O Si O O O O Si O O Si O O Si Si O O Si Si O Si Si O O O O Hf O O O O O O O O O Hf Hf O Hf Hf O O Hf O Hf O O O Hf O Hf Hf O O O O O O Hf Hf O O O Hf Hf O O Hf O Hf O O Hf O O O Hf O O O O Hf Hf O Hf O O O Hf O O O O Hf Hf O O Ca Mg Mg O O Mg Ca O Mg Ca O O O Ca", "tags": "1000100110000110010010110010011010101111100110011111001110000100111100112212111222122212111221121121212122212211121212112222122111122211211121211111111111111111", "positions_angstrom": [[6.449, 9.126, 9.833], [10.329, 9.98, 5.325], [3.38, 1.358, 6.028], [6.757, 5.049, 8.222], [10.274, 8.131, 12.07], [6.169, 8.656, 5.525], [4.841, 9.188, 7.707], [4.737, 8.0, 14.263], [6.585, 4.915, 10.707], [3.032, 5.545, 5.1], [8.821, 7.913, 5.401], [7.364, 7.682, 6.068], [7.902, 3.769, 6.253], [8.106, 7.106, 10.034], [10.376, 0.282, 11.918], [0.332, 0.782, 6.143], [10.494, 8.426, 7.433], [4.178, 2.084, 9.05], [10.331, 9.633, 8.522], [9.469, 2.91, 8.249], [9.131, 4.659, 10.226], [4.723, 3.605, 8.849], [4.492, 6.016, 9.597], [5.255, 0.848, 9.384], [10.488, 4.592, 6.545], [1.016, 7.548, 5.134], [10.143, 3.648, 9.529], [3.54, 8.05, 5.762], [9.413, 3.357, 6.688], [8.025, 5.671, 10.793], [3.736, 3.95, 12.203], [0.295, 0.471, 7.747], [0.138, 2.495, 10.506], [10.304, 8.426, 5.803], [4.853, 6.391, 14.118], [1.853, 0.997, 5.708], [3.427, 8.605, 11.712], [8.465, 6.048, 12.313], [3.282, 2.39, 11.989], [8.412, 1.95, 15.744], [0.224, 1.867, 11.998], [9.912, 2.078, 5.821], [6.963, 6.157, 5.765], [6.893, 0.461, 14.27], [0.912, 4.576, 9.036], [3.625, 4.202, 5.866], [1.872, 6.428, 7.265], [0.936, 7.224, 15.307], [7.727, 8.381, 9.142], [3.94, 9.253, 10.282], [5.591, 4.925, 9.355], [0.707, 9.355, 9.858], [3.558, 1.579, 7.635], [3.666, 2.724, 5.176], [4.792, 8.794, 12.712], [5.047, 9.71, 9.22], [3.474, 8.77, 14.852], [4.324, 0.111, 5.561], [2.386, 6.914, 5.782], [5.187, 4.408, 6.234], [7.48, 7.823, 7.668], [0.627, 9.402, 11.499], [4.714, 9.126, 6.106], [2.556, 3.998, 7.09], [4.78, 4.934, 17.363], [9.79, 6.844, 12.955], [8.038, 0.344, 15.421], [2.135, 9.544, 12.08], [6.7, 4.818, 6.611], [1.29, 4.928, 7.501], [9.324, 9.905, 15.163], [8.797, 9.597, 9.057], [6.335, 5.826, 22.836], [1.085, 8.58, 21.075], [1.087, 8.752, 18.788], [1.077, 5.852, 20.884], [6.516, 4.59, 19.238], [2.196, 5.747, 16.833], [9.537, 2.534, 12.872], [4.589, 8.581, 21.063], [4.587, 0.606, 20.878], [6.335, 0.575, 22.831], [6.065, 8.384, 15.179], [2.832, 5.827, 22.83], [9.838, 9.699, 21.373], [8.083, 1.862, 22.468], [2.752, 9.987, 19.244], [8.084, 7.111, 22.465], [4.528, 0.636, 18.722], [6.291, 7.124, 18.838], [1.102, 3.628, 17.57], [4.585, 1.864, 22.462], [4.584, 3.33, 21.073], [8.001, 5.99, 18.636], [7.873, 4.613, 17.055], [9.835, 8.264, 22.9], [4.359, 7.688, 17.32], [9.869, 8.192, 16.08], [6.333, 8.267, 22.887], [4.346, 6.327, 18.783], [4.585, 7.116, 22.457], [9.098, 7.265, 14.369], [6.333, 3.016, 22.897], [8.02, 7.444, 16.973], [1.081, 3.327, 21.072], [9.832, 5.822, 22.836], [8.091, 8.576, 21.075], [1.165, 5.279, 14.932], [9.83, 4.446, 21.365], [9.831, 3.014, 22.893], [4.887, 2.759, 16.108], [1.087, 9.203, 16.917], [3.139, 3.766, 16.958], [2.831, 4.448, 21.365], [10.353, 7.152, 18.136], [2.838, 8.266, 22.887], [6.146, 8.628, 17.327], [9.838, 0.574, 22.844], [6.236, 3.5, 17.468], [2.934, 4.672, 19.234], [2.832, 3.016, 22.892], [2.838, 9.699, 21.362], [8.09, 0.6, 20.887], [4.586, 5.851, 20.88], [1.735, 2.154, 12.532], [1.083, 1.863, 22.464], [2.839, 0.575, 22.829], [2.79, 4.068, 14.95], [7.585, 10.28, 16.927], [9.824, 9.801, 19.247], [8.097, 0.591, 18.769], [6.335, 4.448, 21.367], [8.081, 3.323, 21.073], [1.082, 7.113, 22.464], [9.736, 4.777, 19.156], [6.322, 9.803, 19.215], [8.082, 5.851, 20.884], [1.135, 5.54, 18.631], [2.921, 7.132, 11.779], [2.417, 7.221, 19.013], [1.08, 0.604, 20.884], [6.359, 1.834, 18.574], [6.341, 9.699, 21.362], [8.543, 3.341, 14.356], [9.393, 1.949, 18.39], [4.344, 1.43, 12.756], [7.118, 6.343, 14.966], [3.377, 5.51, 11.065], [9.625, 3.534, 17.314], [4.862, 10.25, 17.043], [6.795, 4.176, 14.223], [2.602, 7.859, 16.3], [1.126, 1.72, 18.891], [3.286, 2.07, 18.156], [4.671, 4.4, 14.0], [6.092, 0.142, 12.172], [0.454, 5.727, 13.104], [9.954, 4.322, 15.383], [3.211, 2.103, 10.352], [4.563, 0.636, 15.032]]}, "structure_after_r2SCAN": {"cell_angstrom": [10.5, 10.5, 28.0], "elements": "O O Si O O O O Si O O O Si O O O Si O Si Si O O O O O O O Si O Si Si O O O Si O O Si O Si O Si O O O O Si O O Si O Si O O O O Si O O Si O O Si Si O O Si Si O Si Si O O O O Hf O O O O O O O O O Hf Hf O Hf Hf O O Hf O Hf O O O Hf O Hf Hf O O O O O O Hf Hf O O O Hf Hf O O Hf O Hf O O Hf O O O Hf O O O O Hf Hf O Hf O O O Hf O O O O Hf Hf O O Ca Mg Mg O O Mg Ca O Mg Ca O O O Ca", "tags": "1000100110000110010010110010011010101111100110011111001110000100111100112212111222122212111221121121212122212211121212112222122111122211211121211111111111111111", "positions_angstrom": [[6.408, 9.165, 9.814], [10.329, 9.98, 5.325], [3.38, 1.358, 6.028], [6.757, 5.049, 8.222], [10.064, 8.29, 11.977], [6.169, 8.656, 5.525], [4.841, 9.188, 7.707], [4.519, 8.179, 14.171], [6.532, 4.917, 10.691], [3.032, 5.545, 5.1], [8.821, 7.913, 5.401], [7.364, 7.682, 6.068], [7.902, 3.769, 6.253], [8.039, 7.138, 10.032], [10.278, 0.379, 11.883], [0.332, 0.782, 6.143], [10.494, 8.426, 7.433], [4.135, 2.108, 9.05], [10.331, 9.633, 8.522], [9.469, 2.91, 8.249], [9.086, 4.706, 10.195], [4.723, 3.605, 8.849], [4.469, 6.039, 9.523], [5.212, 0.882, 9.415], [10.488, 4.592, 6.545], [1.016, 7.548, 5.134], [10.113, 3.695, 9.516], [3.54, 8.05, 5.762], [9.413, 3.357, 6.688], [7.958, 5.694, 10.761], [3.605, 4.037, 12.139], [0.295, 0.471, 7.747], [0.112, 2.551, 10.486], [10.304, 8.426, 5.803], [4.611, 6.564, 14.108], [1.853, 0.997, 5.708], [3.296, 8.677, 11.622], [8.336, 6.08, 12.291], [3.16, 2.485, 11.91], [8.157, 2.25, 15.563], [0.138, 1.956, 11.985], [9.912, 2.078, 5.821], [6.963, 6.157, 5.765], [6.629, 0.702, 14.147], [0.891, 4.61, 9.032], [3.625, 4.202, 5.866], [1.872, 6.428, 7.265], [0.651, 7.564, 15.15], [7.692, 8.414, 9.134], [3.838, 9.32, 10.203], [5.566, 4.937, 9.334], [0.7, 9.395, 9.85], [3.558, 1.579, 7.635], [3.666, 2.724, 5.176], [4.666, 8.854, 12.596], [5.004, 9.746, 9.206], [3.264, 9.019, 14.673], [4.324, 0.111, 5.561], [2.386, 6.914, 5.782], [5.187, 4.408, 6.234], [7.48, 7.823, 7.668], [0.53, 9.502, 11.474], [4.714, 9.126, 6.106], [2.556, 3.998, 7.09], [4.446, 5.288, 17.216], [9.583, 7.03, 12.884], [7.781, 0.652, 15.279], [2.032, 9.62, 12.056], [6.7, 4.818, 6.611], [1.29, 4.928, 7.501], [9.067, 10.224, 15.006], [8.787, 9.604, 9.042], [5.971, 6.247, 22.662], [0.721, 9.001, 20.901], [0.76, 9.139, 18.617], [0.713, 6.273, 20.71], [6.158, 4.961, 19.069], [1.913, 6.117, 16.704], [9.45, 2.668, 12.812], [4.225, 9.003, 20.89], [4.224, 1.028, 20.704], [5.972, 0.997, 22.657], [5.832, 8.601, 15.077], [2.469, 6.248, 22.656], [9.474, 10.121, 21.199], [7.72, 2.284, 22.294], [2.399, 10.397, 19.066], [7.72, 7.533, 22.292], [4.199, 0.984, 18.539], [5.94, 7.5, 18.692], [0.754, 4.023, 17.397], [4.221, 2.286, 22.288], [4.22, 3.751, 20.899], [7.638, 6.357, 18.487], [7.517, 4.995, 16.892], [9.471, 8.686, 22.726], [4.029, 8.06, 17.168], [9.586, 8.514, 15.926], [5.969, 8.688, 22.713], [3.994, 6.703, 18.614], [4.221, 7.538, 22.283], [8.82, 7.523, 14.238], [5.969, 3.438, 22.723], [7.729, 7.776, 16.863], [0.717, 3.748, 20.898], [9.468, 6.244, 22.662], [7.727, 8.998, 20.901], [0.858, 5.581, 14.871], [9.466, 4.868, 21.192], [9.468, 3.436, 22.719], [4.59, 3.186, 15.851], [0.789, 9.579, 16.746], [2.819, 4.125, 16.808], [2.468, 4.869, 21.192], [10.069, 7.541, 17.938], [2.474, 8.687, 22.713], [5.839, 8.961, 17.174], [9.474, 0.995, 22.67], [5.905, 3.871, 17.291], [2.586, 5.048, 19.074], [2.468, 3.437, 22.718], [2.474, 10.12, 21.188], [7.727, 1.022, 20.714], [4.222, 6.273, 20.706], [1.648, 2.224, 12.52], [0.719, 2.284, 22.29], [2.476, 0.996, 22.655], [2.422, 4.35, 14.826], [7.3, 10.605, 16.774], [9.484, 10.2, 19.067], [7.76, 0.966, 18.602], [5.971, 4.869, 21.193], [7.718, 3.744, 20.899], [0.718, 7.535, 22.29], [9.382, 5.183, 18.983], [5.975, 10.195, 19.05], [7.718, 6.272, 20.71], [0.801, 5.927, 18.476], [2.768, 7.211, 11.624], [2.083, 7.609, 18.871], [0.716, 1.026, 20.71], [6.008, 2.195, 18.359], [5.978, 10.12, 21.188], [8.336, 3.602, 14.147], [9.029, 2.345, 18.23], [4.225, 1.511, 12.626], [6.887, 6.54, 14.898], [3.311, 5.588, 10.979], [9.275, 3.93, 17.169], [4.556, 10.592, 16.873], [6.579, 4.389, 14.071], [2.297, 8.234, 16.118], [0.778, 2.059, 18.672], [2.97, 2.426, 17.947], [4.448, 4.546, 13.999], [5.957, 0.231, 12.078], [0.286, 5.96, 13.018], [9.595, 4.673, 15.242], [3.09, 2.173, 10.28], [4.305, 0.921, 14.856]]}, "run_times": ["melt and quench of 2 cells with the learned potential PET-MAD, 64 runs (160 atoms): 2,110 to 10,808 s each on 4 vCPUs (AMD EPYC, Intel Xeon).", "r²SCAN relaxation, 128 runs (160 atoms): 82 to 822 s each on 16 vCPUs (AMD EPYC, Intel Xeon).", "HSE06 single point, 4 runs (160 atoms): 378 to 899 s each on 16 vCPUs (AMD EPYC, Intel Xeon)."]}